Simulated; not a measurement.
{"formula": "ZrAgInSn", "space_group": "Pmmm", "property": "Bader charges", "method": {"name": "r²SCAN, with Bader's analysis of the density", "program": "our DFT code", "known_error": "In our tests on over 100 crystals, our DFT code's and VASP's mean charges of an element differed by 0.01 e in the median, and by about 0.3 e at most, in perchlorates, where our DFT code's match a calculation with all the electrons."}, "notes": ["A Bader charge is not an oxidation state: in a salt it's usually smaller, and in an alloy it also counts how the atoms share the space.", "Our own script averages the atoms' charges, and gives any maximum of the density on a bond between two like atoms of a non-metal or metalloid to those atoms.", "Electrons between the atoms, as in an electride, count as an atom's unless the density has a maximum there.", "The values leave out spin–orbit coupling."], "values": {"mean_charges_e": {"Zr": 1.27, "Ag": -0.55, "In": -0.19, "Sn": -0.54}, "mean_basin_volumes_Å3": {"Zr": 16.5, "Ag": 20.9, "In": 21.9, "Sn": 24.7}}, "structure": {"cell": {"a": 4.177, "b": 4.398, "c": 4.568}, "sites": [["Zr", "1a", 0, 0, 0], ["Ag", "1g", 0, 0.5, 0.5], ["In", "1d", 0.5, 0, 0.5], ["Sn", "1f", 0.5, 0.5, 0]], "relaxed_in": "r²SCAN", "starting_structure": "a calculated one from the Alexandria database"}, "ground_state": {"method": "r²SCAN", "program": "our DFT code", "energy_above_hull_meV_per_atom": 52, "magnetic_order": "none"}, "run_times": {"this_property": ["Our DFT code, r²SCAN single point with Bader charges (4 atoms, 2,420 k-points): 31 s on 4 vCPUs (AMD EPYC)."]}}